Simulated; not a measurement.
{"formula": "NiGaO3", "space_group": "P-1", "property": "band gap", "method": {"name": "HSE06, without phonons or spin–orbit coupling", "program": "dft", "known_error": "In our tests on 44 magnetic insulators of 3d metals, HSE06 missed the measured gap, mostly an edge of absorption, by 0.7 eV on average, and was usually too wide."}, "notes": ["Whether the gap is direct is judged in the zone of the magnetic cell, which is twice as large as the crystal's primitive cell and folds its bands.", "The remaining notes are on the crystal's structure and ground state.", "r²SCAN+U can choose the wrong magnetic order, or give one to a crystal that really has none."], "values": {"band_gap_eV": 2.15, "gap_type": "indirect", "least_direct_gap_eV": 2.18, "sizes_of_the_largest_moments_within_atomic_spheres_μB": {"Ni": 0.91, "O": 0.1}}, "structure": {"cell": {"a": 4.871, "b": 4.927, "c": 5.187, "alpha": 62.45, "beta": 89.3, "gamma": 62.32}, "sites": [["Ni", "2i", 0.1546, 0.1928, 0.4626], ["Ga", "2i", 0.3578, 0.7831, 0.0734], ["O", "2i", 0.049, 0.0075, 0.2537], ["O", "2i", 0.2529, 0.2919, 0.7481], ["O", "2i", 0.4294, 0.3167, 0.2421]], "relaxed_in": "r²SCAN+U (U = 2.4 eV on Ni)", "starting_structure": "a calculated one from the Alexandria database"}, "ground_state": {"method": "r²SCAN+U", "program": "dft", "energy_above_hull_meV_per_atom": 113, "band_gap_eV": 0.7, "magnetic_order": "antiferromagnetic"}, "run_times": {"this_property": ["HSE06 single point with band energies (20 atoms, 48 k-points, bands at 8 k-points, spin-polarised): 62 s on 16 vCPUs (AMD EPYC)."]}}